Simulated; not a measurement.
{"formula": "Dy", "space_group": "R-3m", "property": "magnetic moments under pressure", "method": {"name": "r²SCAN, from cells of slightly less and more volume with the shape and atoms relaxed, at 0 K", "program": "our DFT code", "known_error": "In our tests of r²SCAN on three strongly magnetic metals, the net moment's fall with pressure was within 12% of the measured one in two of them, but three times too small in YFe₂, and in 29 crystals whose d ln m/d ln V was 1 or more, another meta-GGA found no magnetic order in half, and typically differed by a factor of two in the rest; none of those tests used our PAW files with 4f in the core."}, "notes": ["The remaining notes are on the crystal's structure and ground state.", "Dy is calculated as trivalent, with its 4f electrons held in the core, so their moment and levels are left out. Its PAW file is pslibrary's, regenerated with an added f projector that was set by agreement with VASP.", "r²SCAN can give a metal moments that are too large, or that the real one lacks, and can choose the wrong order."], "structure": {"cell": {"a": 3.588, "c": 25.791}, "sites": [["Dy", "3a", 0, 0, 0], ["Dy", "6c", 0, 0, 0.2224]], "relaxed_in": "r²SCAN", "starting_structure": "a calculated one from the Materials Project"}, "values": {"log_moment_slope_with_log_volume": 1.04, "hydrostatic_bulk_modulus_GPa": 41.0}, "measured": ["Measured on Dy (P63/mmc): bulk modulus 38.4 GPa (298 K, isothermal).", "Measured on Dy (α, hcp, P63/mmc): bulk modulus 40.5 GPa (300 K).", "Measured on Dy (P63/mmc): bulk modulus 40.3 GPa (piston-cylinder compression)."], "ground_state": {"method": "r²SCAN", "program": "our DFT code", "energy_above_hull_meV_per_atom": 0, "magnetic_order_without_4f_moments": "antiferromagnetic"}, "notes_on_the_results": {"notes": ["With 2% less and more volume (steps of 0.02 in ln V), and the shape and atoms relaxed, in the same magnetic order, the pressure changes by +0.84 and −0.80 GPa, which is a bulk modulus of 41.0 GPa. Each 1% of volume changes a by 0.33% and c by 0.34%.", "The integral of the spin density's size, which is 0.52 μB per atom, changes by −2.19% when squeezed and by +1.98% when stretched, so d ln m/d ln V is 1.04."]}, "run_times": {"this_property": ["Our DFT code, r²SCAN relaxation in a fixed cell, 5 runs (3 atoms, 2,700 k-points, spin-polarised): from 19 s (1 step) to 84 s (3 steps) on 16 vCPUs, summing to 3.7 min."]}}